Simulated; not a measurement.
{"formula": "TbNiGe3", "space_group": "Cmmm", "property": "surface energy and work function", "of": {"face": "(0 1 0)", "termination": "2 Ge, with Ni at 1.13 Å beneath it as cut"}, "method": {"name": "r²SCAN on a slab", "program": "our DFT code", "known_error": "In our r²SCAN tests, work functions were 0.2 eV too low on average and up to 0.7 (37 faces of 16 crystals), and five elements' mean surface energies within 21% of measurement; compounds' are untested."}, "notes": ["The surface stress is rough: in our test on one face of a metal, it went from 0.8 to 1.9 N/m with the mesh and the thickness.", "The cut breaks 12.0 Ge–Ge (2.46 Å) bonds per nm², for the two new faces together.", "The slab is bare and stoichiometric. A learned potential (PET-OMat) chose its cut and starting positions, from which r²SCAN relaxed it. A reconstruction may have been missed, and no other thickness was tried.", "The remaining notes are on the crystal's structure and ground state.", "Tb is calculated as trivalent, with its 4f electrons held in the core, so their moment and levels are left out. Its PAW file is pslibrary's, regenerated with an added f projector that was set by agreement with VASP."], "values": {"surface_energy_J_per_m2": 1.68, "work_function_eV": 5.26, "tensile_surface_stress_averaged_over_directions_N_per_m": 2.0, "outer_atoms_move_out_from_slab_middle_A": {"Ge": {"least": -0.05, "greatest": 0.42}}}, "structure": {"cell": {"a": 4.074, "b": 21.484, "c": 4.08}, "sites": [["Tb", "4i", 0, 0.1684, 0], ["Ni", "4j", 0, 0.39, 0.5], ["Ge", "4i", 0, 0.4428, 0], ["Ge", "4j", 0, 0.0574, 0.5], ["Ge", "4j", 0, 0.2836, 0.5]], "relaxed_in": "r²SCAN", "starting_structure": "a calculated one from the Materials Project", "slab": {"atoms": 10, "thickness_A": 10.7, "surface_cell": {"a": 4.08, "b": 4.07, "gamma": 90.0}}}, "ground_state": {"method": "r²SCAN", "program": "our DFT code", "energy_above_hull_meV_per_atom": 0, "magnetic_order_without_4f_moments": "none"}, "run_times": {"this_property": ["The learned potential PET-OMat, first guess at the structure, which DFT may not use (10 atoms): 8 s on 4 vCPUs (AMD EPYC).", "The learned potential PET-OMat, screening and relaxations of candidate slabs, 3 runs (at most 112 atoms): from 34 s (1 face) to 4.0 min (14 faces) on 16 vCPUs, summing to 5.1 min.", "Our DFT code, r²SCAN relaxation in a fixed cell, 3 runs (cell with vacuum): from 20 s (10 atoms, 81 k-points, 8 steps) to 1.9 min (40 atoms, 28 k-points, 6 steps) on 16 vCPUs (AMD EPYC), summing to 3.3 min.", "Our DFT code, r²SCAN single point, 5 runs: from 23 s (10 atoms, 1,372 k-points) to 1.7 min (30 atoms, 70 k-points, cell with vacuum) on 16 vCPUs (AMD EPYC), summing to 4.4 min.", "Our DFT code, r²SCAN single point (10 atoms, 196 k-points, cell with vacuum): 34 s on 4 vCPUs (AMD EPYC).", "Together these used 3.5 vCPU-hours.", "These runs were for 3 cuts of its faces together."]}}